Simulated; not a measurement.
{"formula": "Sr3FeNb2O9", "space_group": "P-1", "property": "band gap", "method": {"name": "HSE06, without phonons or spin–orbit coupling", "program": "dft", "known_error": "In our tests on 44 magnetic insulators of 3d metals, HSE06 missed the measured gap, mostly an edge of absorption, by 0.7 eV on average, and was usually too wide."}, "notes": ["Those differ slightly, which adds to the error of any difference between the runs, and can by itself fail a check.", "Whether the gap is direct is judged in the zone of the magnetic cell, which is twice as large as the crystal's primitive cell and folds its bands.", "The remaining notes are on the crystal's structure and ground state.", "r²SCAN+U can choose the wrong magnetic order, or give one to a crystal that really has none.", "With a U, an order of the d orbitals can distort a crystal far more than it really does."], "caution": "The crystal's structure or ground state is in some doubt; see the notes after the results.", "values": {"band_gap_eV": 1.65, "gap_type": "indirect", "least_direct_gap_eV": 1.76, "sizes_of_the_largest_moments_within_atomic_spheres_μB": {"Fe": 3.43}}, "structure": {"cell": {"a": 5.655, "b": 5.675, "c": 7.008, "alpha": 89.04, "beta": 88.92, "gamma": 60.55}, "sites": [["Sr", "1a", 0, 0, 0], ["Sr", "2i", 0.3359, 0.3336, 0.6669], ["Fe", "1b", 0, 0, 0.5], ["Nb", "2i", 0.3285, 0.3305, 0.1782], ["O", "1c", 0, 0.5, 0], ["O", "1d", 0.5, 0, 0], ["O", "1e", 0.5, 0.5, 0], ["O", "2i", 0.1341, 0.1788, 0.3111], ["O", "2i", 0.1776, 0.6488, 0.3297], ["O", "2i", 0.3586, 0.8542, 0.6651]], "relaxed_in": "r²SCAN+U (U = 2.5 eV on Fe)", "starting_structure": "a calculated one from the Alexandria database"}, "ground_state": {"method": "r²SCAN+U", "program": "dft", "energy_above_hull_meV_per_atom": 6, "band_gap_eV": 1.25, "magnetic_order": "antiferromagnetic"}, "notes_on_the_results": {"notes": ["The remaining notes are on the crystal's structure and ground state.", "The crystal's relaxation began in space group P-3m1 with 15 atoms in the primitive cell, and didn't keep that symmetry.", "The lowest calculated mixture of competing phases rests on the fitted energy of Fe, with which that metal's compounds are usually off by 0.1 eV for each of its atoms, and seldom by over 0.3. Alloys and other metal-rich compounds of Fe are left out in r²SCAN+U, and one of them might lower the mixture."]}, "run_times": {"this_property": ["HSE06 single point with band energies (30 atoms, 18 k-points, bands at 8 k-points, spin-polarised): 4.2 min on 16 vCPUs (AMD EPYC).", "PBEsol+U single point, 2 runs (30 atoms, 8 k-points, spin-polarised): 14 to 26 s each on 4 vCPUs (AMD EPYC).", "PBEsol+U search for the lowest filling of the orbitals (30 atoms, 8 k-points, spin-polarised, light settings): 85 s on 4 vCPUs (AMD EPYC).", "HSE06 single point with band energies (30 atoms, 18 k-points, bands at 8 k-points, spin-polarised): 14 min on 16 vCPUs (AMD EPYC).", "Together these used 4.9 vCPU-hours."]}}